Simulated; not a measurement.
{"formula": "Ag2BiAlS4", "space_group": "Pmn2_1", "property": "band gap", "method": {"name": "HSE06, without phonons or spin–orbit coupling, but for the values that name the coupling", "program": "dft", "known_error": "In our tests on 56 compounds of Tl, Pb or Bi, HSE06 without spin–orbit coupling missed the measured gap by 0.5 eV on average, and was usually too wide."}, "notes": ["HSE06's band edges were sought on its k-mesh, at points where the ground state's bands lie at or near their edges, and where its own levels pointed to a narrower gap. So a place that symmetry doesn't fix is usually taken from those bands, and is only rough.", "The change that spin–orbit coupling makes to the gap is from HSE06 made self-consistent with it.", "In our tests on 16 gaps under 4 eV, HSE06 with the coupling was 0.2 eV narrower than measured on average, and it can be 1 eV narrower in an ionic crystal.", "Coordinates of k are in the reciprocal axes of the conventional cell."], "structure": {"cell": {"a": 8.925, "b": 6.715, "c": 6.375}, "sites": [["Ag", "4b", 0.2522, 0.1902, 0], ["Bi", "2a", 0, 0.2893, 0.4774], ["Al", "2a", 0, 0.6643, 0.9981], ["S", "2a", 0, 0.3439, 0.8862], ["S", "2a", 0, 0.6601, 0.3584], ["S", "4b", 0.2065, 0.8218, 0.8936]], "relaxed_in": "r²SCAN", "starting_structure": "a calculated one from the Alexandria database"}, "values": {"band_gap_eV": 1.98, "gap_type": "indirect", "valence_top_at": "zone-boundary point k = (0.5, 0.5, 0.5)", "conduction_bottom_at": "near k = (0.01, 0.5, 0.41)", "least_direct_gap_eV": 2.27, "least_direct_gap_at": "near k = (0.01, 0.5, 0.41)", "band_gap_with_spin_orbit_eV": 1.66, "least_direct_gap_with_spin_orbit_eV": 1.81}, "ground_state": {"method": "r²SCAN", "program": "dft", "energy_above_hull_meV_per_atom": 56, "band_gap_eV": 1.45, "band_gap_with_spin_orbit_eV": 1.2, "magnetic_order": "none"}, "run_times": {"this_property": ["HSE06 single point with band energies, 2 runs (16 atoms): 34 s (12 k-points, bands at 3 k-points) and 1.8 min (54 k-points, bands at 9 k-points) on 16 vCPUs (AMD EPYC).", "HSE06+SOC single point with band energies (16 atoms, 12 k-points, bands at 3 k-points): 2.7 min on 32 vCPUs (AMD EPYC).", "Together these used 2.1 vCPU-hours."]}}